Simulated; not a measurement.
{"formula": "Ca2ZnSi3", "space_group": "Fmmm", "property": "orbital make-up of the electronic states", "method": {"name": "r²SCAN, with Löwdin's projections of the states", "program": "our DFT code", "known_error": "In our tests on 61 crystals, our DFT code and VASP agreed within 0.05 eV on a centre and 1 point on a share nine times in ten, but another choice of orbitals often changes a share by 10 to 60% of itself, and typically moves a centre by 0.1 eV, or by 0.3 for an early metal's d and 0.7 for a metal's p."}, "notes": ["Our DFT code projects the states on free atoms' orbitals, made orthogonal by Löwdin's method, and our own script averages over energy, so counts and shares are approximate.", "A shell's centre is the mean energy of the middle 80% of its filled states, over all its element's atoms, and its marks are the means around their 10% and 90% points. Its count includes its share of the bonds, so a formally empty shell has one too.", "In our tests against measurement (in arXiv:1505.05245 and arXiv:2007.11150), r²SCAN put the d states of Zn and Cd 1.6 to 3.2 eV too high.", "Energies are from the Fermi level, and states are counted down to −17 eV. A shell may have gaps between its marks, so its centre is a mean and needn't be a level. Weight in a distant band can pull a mark far out, and the centre too.", "Densities of states are of both spins, and are converged to about 5%, except beside narrow peaks and in dips. Those at the Fermi level are averaged over about 0.1 eV, so beside a steep edge they take in its tail.", "The rest of the states lies in shells that aren't named, such as most elements' outer s, or in no orbital, as between the atoms. Most metals' empty p shells aren't projected on, so their neighbours' counts and shares take in part of that weight.", "The empty d shell of Ca is projected on for the shares, and not for the counts.", "The d shell of Ca is wide enough to take in part of the neighbours' states, so its weight at the Fermi level can be too high."], "caution": "The crystal's structure or ground state is in some doubt; see the notes after the results.", "structure": {"cell": {"a": 8.11, "b": 8.718, "c": 14.036}, "sites": [["Ca", "8f", 0.25, 0.25, 0.25], ["Ca", "8h", 0, 0.2449, 0], ["Zn", "8i", 0, 0, 0.3336], ["Si", "8i", 0, 0, 0.1659], ["Si", "16n", 0.2491, 0, 0.4169]], "relaxed_in": "r²SCAN", "starting_structure": "a calculated one, made by putting other elements into a structure from the Materials Project or the Crystallography Open Database and relaxing it with the learned potential PET-OMat"}, "values": {"filled_shells": {"Zn 3d": {"electrons_per_atom": 9.9, "centre_eV": -8.28, "lower_mark_eV": -8.7, "upper_mark_eV": -7.9}, "Si 3p": {"electrons_per_atom": 3.6, "centre_eV": -3.61, "lower_mark_eV": -7.8, "upper_mark_eV": -1.3}}, "states_at_the_fermi_level_per_eV_per_atom": 0.34, "mean_states_per_eV_per_atom_in_ranges_from_the_fermi_level": {"−1.5 to 0 eV": 0.24, "−0.3 to 0 eV": 0.29, "0 to 0.3 eV": 0.36, "0 to 1.5 eV": 0.4}, "shares_at_the_fermi_level_percent": {"Ca 3d": 50, "Si 3p": 29, "Zn 3d": 1, "the rest": 21}, "states_at_the_fermi_level_per_eV_per_atom_of_its_element": {"Ca 3d": 0.5, "Zn 3d": 0.011, "Si 3p": 0.19}}, "ground_state": {"method": "r²SCAN", "program": "our DFT code", "energy_above_hull_meV_per_atom": 0, "magnetic_order": "none"}, "notes_on_the_results": {"notes": ["Within 1.5 eV of the Fermi level the density of states, per eV and atom and averaged over about 0.1 eV, is highest (0.58) at the upper end of that range. Within 1.5 eV of the Fermi level it is lowest (0.15) at −0.70 eV.", "The remaining notes are on the crystal's structure and ground state.", "Learned potentials relaxed some other structures of this formula and put them higher, and DFT didn't calculate them, so one may still be lower."]}, "run_times": {"this_property": ["Our DFT code, r²SCAN single point with density of states, 2 runs (12 atoms, 7×7×7 k-mesh, 12×12×12 k-mesh for the density of states): 32 to 41 s each on 16 vCPUs (AMD EPYC).", "Of these, the runs added for the analysis of the shells (methods run: r²SCAN) used 8.5 vCPU-minutes.", "Of these, the runs added for the analysis of the Fermi level (methods run: r²SCAN) used 11 vCPU-minutes.", "A calculation may also rest on runs that weren't added for it."]}}